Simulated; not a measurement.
{"material": "amorphous Si₆₃La₃₇ oxynitride with 22% N", "family": "silicate glasses and oxynitrides", "design": {"base": "Si", "second": "La", "second_percent": 37, "third": null, "third_percent": 0, "fourth": null, "fourth_percent": 0, "nitrogen": 22}, "nominal_atomic_percent": {"La": 14.04, "N": 13.65, "O": 48.4, "Si": 23.91}, "method": "One cell of this glass, which learned potentials quenched from the melt and DFT then relaxed. One cell's values scatter about the glass's. Springs kept the hot anions from pairing. So fast a quench leaves more disorder than a real glass has, and the composition may really crystallise or unmix. VASP then calculated the cells in r²SCAN+rVV10 at one k-point, without spin. A cell counts as relaxed if no force is over 0.15 eV/Å. A learned potential proposes how the ions follow a strain or a field, and directions in which it slides are pinned. That can leave one cell's modulus a fifth too high. The moduli are Voigt's averages, an upper bound. Neighbours are counted within 1.32 times the cation's usual distance to its three nearest anions, and their means are over the cations. The mean bond length averages each kind of bond's median. The formation energy is from the elements' crystals and molecules, whose runs had their own cutoff and k-meshes, with no correction. The electrons' responses are plain r²SCAN's. The spectrum is of independent electrons on a finer mesh, with the empty bands raised by HSE06's shift. Tauc's line is fitted where α is 30,000 to 200,000 per cm, and no gap is given where it ends well below the cells' lowest transitions. The index is at 633 nm, from ε∞ in a finite field, with that spectrum's dispersion.", "check_against_measurements": {"summary": "Against measurements on dense films and bulk glasses of oxides and oxynitrides, this method's mean error, and its root-mean-square error in a change, were: density 1% low and 5% (45 cases); Young's modulus 18% low and 21% (29 cases); index 1% high and 3% (34 cases); dielectric constant κ 3% low and 37% (76 cases); Tauc gap 13% low and 23% (31 cases, and 1 with no value). Over amorphous materials of all sorts, they were 1% high and 2% for 50 bond lengths, and 1% high and 13% for 53 coordination numbers. No formation energy or thermal conductivity was compared.", "properties": {"density": {"bar": "met", "least_change_taken_as_resolved": "12%"}, "Young's modulus": {"bar": "missed, with an error in a change of 21% (23% among films), against a bar of 11% and 64% for predicting no change", "least_change_taken_as_resolved": "26%"}, "refractive index": {"bar": "missed, with an error in a change of 4.1% among films, against a bar of 3.5% and 19% for predicting no change", "least_change_taken_as_resolved": "7%"}, "dielectric constant κ": {"bar": "missed, with an error in a change of 37% (45% among films), against a bar of 15% and 90% for predicting no change", "least_change_taken_as_resolved": "45%"}, "Tauc gap": {"bar": "missed, with an error in a change of 23%, against a bar of 9% and 39% for predicting no change", "least_change_taken_as_resolved": "26%"}, "mean bond length": {"bar": "missed, with an error in a change of 2.7% among films, against a bar of 2% and 22% for predicting no change", "least_change_taken_as_resolved": "4%"}, "mean coordination number": {"bar": "missed, with an error in a change of 13% (15% among films), against a bar of 10% and 69% for predicting no change", "least_change_taken_as_resolved": "17%"}}}, "atoms_in_the_cell": {"La": 14, "N": 14, "O": 48, "Si": 24}, "density_g_per_cm3": 4.38, "youngs_modulus_gpa": 105.272, "mean_coordination": 5.368, "mean_bond_length_angstrom": 2.162, "formation_energy_ev_per_atom": -2.849, "bulk_modulus_gpa": 73.452, "shear_modulus_gpa": 41.737, "failures": [], "structure_from_the_learned_potential": {"cubic_cell_side_angstrom": 11.096, "positions_angstrom": {"La": [[0.531, 3.97, 5.407], [4.533, 8.361, 2.296], [6.849, 7.903, 7.673], [9.595, 4.946, 2.012], [9.203, 4.307, 8.53], [11.032, 8.637, 7.744], [3.51, 9.513, 5.951], [6.457, 5.377, 0.095], [6.582, 5.922, 4.104], [3.453, 1.651, 10.746], [7.858, 9.002, 0.325], [3.628, 1.341, 3.632], [1.307, 9.53, 0.222], [5.726, 1.496, 7.329]], "N": [[1.966, 2.216, 1.725], [0.51, 10.868, 1.987], [9.102, 7.979, 6.137], [9.559, 10.687, 6.347], [8.247, 3.616, 3.959], [0.937, 0.782, 10.725], [7.247, 3.453, 6.808], [2.04, 7.457, 7.272], [9.268, 6.721, 3.684], [10.866, 2.754, 9.243], [10.587, 9.235, 4.11], [9.387, 5.028, 5.997], [4.795, 3.837, 7.974], [7.645, 1.817, 1.617]], "O": [[2.543, 7.936, 4.626], [4.602, 7.981, 7.451], [6.19, 5.961, 6.419], [0.274, 6.176, 0.16], [9.702, 8.545, 1.61], [10.675, 8.471, 10.112], [1.752, 10.406, 7.316], [4.523, 0.05, 9.137], [5.887, 8.163, 4.473], [5.003, 10.43, 3.966], [4.838, 1.273, 1.464], [4.279, 6.085, 3.306], [5.796, 8.876, 9.966], [2.429, 3.846, 9.652], [0.347, 4.119, 3.022], [8.783, 6.595, 10.963], [6.185, 1.676, 3.497], [3.729, 6.121, 9.191], [2.191, 1.839, 8.307], [7.867, 9.881, 4.354], [4.669, 4.027, 10.661], [3.425, 1.024, 6.156], [5.038, 4.075, 4.762], [9.212, 1.027, 10.583], [3.146, 8.725, 9.396], [6.556, 10.339, 1.715], [0.715, 1.491, 6.284], [7.78, 0.902, 8.098], [0.314, 6.557, 5.472], [2.802, 3.722, 3.618], [0.998, 4.253, 7.509], [2.163, 5.05, 1.459], [6.618, 4.281, 2.154], [6.084, 10.12, 6.309], [0.508, 7.007, 2.544], [8.611, 3.715, 11.087], [1.94, 10.766, 4.249], [3.722, 10.117, 0.305], [10.354, 2.305, 1.346], [2.657, 5.436, 5.395], [8.47, 9.42, 8.616], [10.59, 0.806, 4.196], [2.536, 7.608, 1.027], [10.247, 6.392, 8.769], [6.343, 7.332, 1.424], [6.962, 5.413, 8.76], [9.559, 2.422, 6.037], [10.387, 0.057, 8.637]], "Si": [[8.441, 3.632, 5.623], [1.446, 6.487, 1.306], [0.608, 1.282, 1.253], [1.93, 6.901, 5.679], [6.285, 9.713, 4.744], [3.78, 4.909, 4.283], [10.235, 6.914, 10.294], [8.89, 2.202, 0.556], [9.7, 6.568, 5.346], [6.193, 4.667, 7.424], [2.043, 0.853, 7.023], [3.93, 4.486, 9.272], [10.268, 7.939, 2.973], [7.159, 2.922, 2.906], [8.865, 10.856, 7.992], [1.763, 3.749, 2.326], [6.307, 0.799, 1.979], [10.692, 1.186, 9.785], [9.215, 9.413, 5.184], [1.276, 3.203, 8.673], [4.406, 9.719, 9.953], [0.436, 10.642, 3.628], [3.351, 7.462, 8.331], [10.312, 1.011, 5.764]]}}, "structure_relaxed_by_dft": {"cubic_cell_side_angstrom": 11.075, "positions_angstrom": {"La": [[0.525, 3.999, 5.403], [4.523, 8.357, 2.3], [6.853, 7.855, 7.617], [9.549, 4.95, 1.95], [9.187, 4.258, 8.494], [11.009, 8.618, 7.691], [3.5, 9.513, 5.919], [6.435, 5.354, 0.069], [6.589, 5.927, 4.027], [3.448, 1.657, 10.752], [7.85, 8.962, 0.318], [3.688, 1.433, 3.679], [1.291, 9.482, 0.234], [5.733, 1.481, 7.318]], "N": [[1.972, 2.198, 1.765], [0.529, 10.83, 1.986], [9.065, 7.987, 6.099], [9.542, 10.693, 6.333], [8.219, 3.654, 3.928], [0.969, 0.772, 10.72], [7.227, 3.453, 6.782], [2.05, 7.467, 7.26], [9.253, 6.714, 3.653], [10.829, 2.722, 9.263], [10.579, 9.226, 4.101], [9.346, 5.046, 5.979], [4.758, 3.835, 7.925], [7.636, 1.796, 1.621]], "O": [[2.546, 7.92, 4.6], [4.611, 8.01, 7.452], [6.126, 5.926, 6.331], [0.297, 6.169, 0.131], [9.729, 8.544, 1.578], [10.648, 8.452, 10.057], [1.74, 10.4, 7.292], [4.539, 0.063, 9.168], [5.901, 8.164, 4.494], [4.984, 10.411, 3.928], [4.845, 1.283, 1.493], [4.271, 6.03, 3.356], [5.786, 8.836, 9.998], [2.403, 3.86, 9.644], [0.274, 4.111, 3.0], [8.778, 6.559, 10.941], [6.221, 1.632, 3.522], [3.732, 6.124, 9.18], [2.181, 1.854, 8.301], [7.858, 9.917, 4.323], [4.666, 4.0, 10.61], [3.442, 1.026, 6.169], [4.951, 3.872, 4.705], [9.205, 0.956, 10.589], [3.14, 8.724, 9.399], [6.553, 10.294, 1.699], [0.729, 1.531, 6.257], [7.807, 0.943, 8.115], [0.316, 6.571, 5.477], [2.666, 3.736, 3.696], [0.917, 4.255, 7.527], [2.148, 5.01, 1.466], [6.585, 4.247, 2.12], [6.071, 10.164, 6.283], [0.525, 6.993, 2.53], [8.568, 3.665, 11.034], [1.96, 10.785, 4.26], [3.72, 10.091, 0.351], [10.34, 2.287, 1.339], [2.676, 5.424, 5.457], [8.428, 9.405, 8.582], [10.574, 0.819, 4.171], [2.564, 7.571, 1.025], [10.203, 6.36, 8.721], [6.352, 7.264, 1.484], [6.929, 5.433, 8.693], [9.549, 2.452, 6.01], [10.388, 0.022, 8.631]], "Si": [[8.414, 3.652, 5.594], [1.458, 6.458, 1.296], [0.626, 1.263, 1.267], [1.943, 6.894, 5.678], [6.279, 9.729, 4.723], [3.757, 4.851, 4.321], [10.221, 6.891, 10.244], [8.877, 2.161, 0.553], [9.672, 6.572, 5.323], [6.15, 4.655, 7.372], [2.042, 0.872, 7.012], [3.906, 4.478, 9.23], [10.262, 7.933, 2.958], [7.146, 2.906, 2.899], [8.858, 10.842, 7.979], [1.71, 3.728, 2.345], [6.311, 0.773, 1.992], [10.689, 1.145, 9.787], [9.199, 9.427, 5.157], [1.245, 3.203, 8.681], [4.406, 9.701, 9.975], [0.462, 10.631, 3.627], [3.356, 7.472, 8.323], [10.302, 1.037, 5.738]]}}, "run_times": ["melt and quench on the learned potential PET-MAD-S 1.6 (with VASP's single points, to correct its pressure), 6 runs (100 to 103 atoms): 7,328 to 10,433 s each on 4 vCPUs (AMD EPYC).", "r²SCAN+rVV10 relaxation in VASP, 6 runs (100 to 103 atoms): 514 to 1,530 s each on 16 vCPUs (AMD EPYC, Intel Xeon).", "r²SCAN response to a field in VASP, 4 runs (100 to 103 atoms): 1,833 to 2,642 s each on 16 vCPUs (AMD EPYC).", "r²SCAN+rVV10 force constants in VASP, 4 runs (100 to 103 atoms): 785 to 924 s each on 16 vCPUs (AMD EPYC).", "r²SCAN+rVV10 elastic constants in VASP, 6 runs (100 to 103 atoms): 992 to 2,170 s each on 16 vCPUs (AMD EPYC, Intel Xeon).", "HSE06 levels in VASP, 4 runs (100 to 103 atoms): 212 to 469 s each on 16 vCPUs (AMD EPYC, Intel Xeon).", "r²SCAN optical spectrum in VASP, 4 runs (100 to 103 atoms): 584 to 1,593 s each on 16 vCPUs (AMD EPYC, Intel Xeon)."]}